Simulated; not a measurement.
{"formula": "Tl3Ca2USe6", "space_group": "C2/m", "property": "Bader charges", "method": {"name": "r²SCAN+rVV10, with Bader's analysis of the density", "program": "our DFT code", "known_error": "In our tests on over 100 crystals, our DFT code's and VASP's mean charges of an element differed by 0.01 e in the median, and by about 0.3 e at most, in perchlorates, where our DFT code's match a calculation with all the electrons."}, "notes": ["A Bader charge is not an oxidation state: in a salt it's usually smaller, and in an alloy it also counts how the atoms share the space.", "Our own script averages the atoms' charges, and gives any maximum of the density on a bond between two like atoms of a non-metal or metalloid to those atoms.", "The values leave out spin–orbit coupling.", "The remaining notes are on the crystal's structure and ground state.", "A partly filled 5f shell has several states in r²SCAN, and a calculation can end in one that is up to 0.1 eV per atom above the lowest, with another gap and another ranking of the magnetic orders.", "The ground state's moments on uranium are the spins alone, without the orbital moments that spin–orbit coupling brings. The real moments on uranium, and their order, may be quite different, or they may vanish.", "r²SCAN puts the filled 5f levels of uranium too high and the empty ones too low, so the real gap may be much wider than r²SCAN's.", "r²SCAN+rVV10 can choose the wrong magnetic order, or give one to a crystal that really has none."], "values": {"mean_charges_e": {"Tl": 0.56, "Ca": 1.49, "U": 1.99, "Se": -1.11}, "mean_basin_volumes_Å3": {"Tl": 30.7, "Ca": 14.0, "U": 19.7, "Se": 34.4}}, "structure": {"cell": {"a": 7.263, "b": 12.533, "c": 7.982, "beta": 107.42}, "sites": [["Tl", "2a", 0, 0, 0], ["Tl", "4g", 0, 0.3295, 0], ["Ca", "4h", 0, 0.1659, 0.5], ["U", "2d", 0, 0.5, 0.5], ["Se", "4i", 0.2587, 0, 0.7132], ["Se", "8j", 0.2251, 0.3437, 0.7057]], "relaxed_in": "r²SCAN+rVV10", "starting_structure": "a calculated one from the Alexandria database"}, "ground_state": {"method": "r²SCAN+rVV10", "program": "our DFT code", "energy_above_hull_meV_per_atom": 0, "magnetic_order": "antiferromagnetic"}, "run_times": {"this_property": ["Our DFT code, r²SCAN+rVV10 single point with Bader charges (24 atoms, 72 k-points, spin-polarised): 1.7 min on 16 vCPUs (AMD EPYC)."]}}